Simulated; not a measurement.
{"formula": "WRh6Sn", "space_group": "P4/mmm", "property": "plasma frequency and Fermi velocity", "method": {"name": "r²SCAN", "program": "The DFT code and BoltzTraP2 26.3.1", "known_error": "In our tests on 28 metals, its plasma frequencies missed the measured ones by 13% in the median and were mostly too high, most of all in the magnets Fe and FeSn, at 1.7 and 2.6 times the measured."}, "notes": ["BoltzTraP2 interpolated the bands from 175 irreducible k-points. The sums over the Fermi surface are at 300 K, without spin–orbit coupling. The plasma frequency is Drude's, unscreened. All electrons are taken to have one mean free path λ, which isn't calculated. Correlations that make electrons heavier are left out."], "values": {"plasma_frequency_eV": 4.38, "rms_fermi_velocity_1e5_m_per_s": 4.38, "resistivity_times_mean_free_path_1e-16_ohm_m2": 12.2, "lowest_plasma_frequency_eV": 3.87, "highest_plasma_frequency_eV": 4.61, "resistivity_times_mean_free_path_along_best_axis_1e-16_ohm_m2": 11.0, "resistivity_times_mean_free_path_along_worst_axis_1e-16_ohm_m2": 15.3}, "structure": {"cell": {"a": 3.873, "c": 7.783}, "sites": [["W", "1a", 0, 0, 0], ["Rh", "1c", 0.5, 0.5, 0], ["Rh", "1d", 0.5, 0.5, 0.5], ["Rh", "4i", 0, 0.5, 0.2363], ["Sn", "1b", 0, 0, 0.5]], "relaxed_in": "r²SCAN", "starting_structure": "a calculated one from the Alexandria database"}, "ground_state": {"method": "r²SCAN", "program": "dft", "energy_above_hull_meV_per_atom": 0, "magnetic_order": "none"}, "notes_on_the_results": {"notes": ["The plasma frequency is 4.61 eV in the ab plane and 3.87 along c, with a root mean square of 4.38. On their own k-mesh, these sums have 0.56 states per eV and atom at the Fermi level.", "The resistivity times λ is 11.0 × 10⁻¹⁶ Ω m² in the ab plane and 15.3 along c, with a harmonic mean of 12.2."]}, "run_times": {"this_property": ["r²SCAN single point with band energies, 2 runs (8 atoms, 384 k-points): 16 s (bands at 72 k-points) and 23 s (bands at 175 k-points) on 4 vCPUs (AMD EPYC).", "r²SCAN single point with band energies (8 atoms, 384 k-points, bands at 320 k-points): 11 s on 16 vCPUs (AMD EPYC).", "BoltzTraP2, band interpolation and Boltzmann transport, 2 runs (8 atoms, 7 bands): 4 s (72 irreducible k-points) and 5 s (175 irreducible k-points) on 4 vCPUs (AMD EPYC).", "Together these used 6.1 vCPU-minutes."]}}